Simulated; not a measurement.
{"material": "amorphous In₂O₃ on monolayer WSe₂", "family": "amorphous insulators on monolayer channels", "design": {"channel": "WSe2", "host": "In", "guest": null, "share": 0.2, "nitrogen": 0}, "what": "band alignment of amorphous In₂O₃ and monolayer WSe₂, as the mean of 16 stacks", "method": "A stack is periodic, with one perfect trigonal prismatic sheet of 12 formula units between the two faces of a film of the insulator. The film was melted and quenched alone by the learned potential PET-MAD, with every mass set to 25 u, and four hydrogens on each face, which extra anions balance (two H₂O in an oxide). Restraints kept it within 21 Å, the anions apart, and each hydrogen on an anion near its face. That potential, with D3's dispersion, laid the sheet on the film and set the stack's height. Then r²SCAN+rVV10 relaxed its atoms for up to about eight steps at Γ, and r²SCAN at one other k-point lined up the sheet and the film's middle by the potentials at their atoms. The insulator's edges are medians over 6 cells of the glass alone, which PET-MAD quenched and r²SCAN relaxed. They are from PBE0 with 1/ε∞ of exact exchange, in one snapshot of PET-MAD's zero-point and 300 K vibrations. The sheet is cut from the 2H crystal, as r²SCAN+rVV10 relaxes that. Its edges are the free sheet's in HSE06, each moved as spin–orbit coupling moves r²SCAN's. The code is our DFT code, but for the crystal, the spin–orbit shifts and the glass's ε∞, which are VASP's. The optical permittivity is from r²SCAN in VASP.", "check_against_measurements": {"summary": "This method failed its check, against 20 barriers for holes by photoemission on MoS₂ and WS₂ of one or more layers. A change of insulator was 1.31 eV off (root mean square), where 0.5 was allowed and predicting no change gives 1.28. The values were 1.0 eV off, and the worst, one each of TiO₂ and ZnO, 2.5 eV. Three changes of channel on silica were 0.95 eV off, against 0.57. Six conduction edges by internal photoemission were from 0.4 eV too low to 1.4 eV too high. These figures are from before hydrogen was tethered to the anions in the melt. The channel's gap, which the barrier for electrons subtracts, is unchecked, as are the density, the permittivity and the bonds.", "properties": {}}, "caveats": ["The barriers rest on the dipoles of the film's faces, which the potential and the assumed amount of hydrogen set, and the standard errors leave that out. The potential feels no long-range field, and nothing keeps a film unpolarised. So a stack's barriers are for the film's middle, between faces whose own can differ by 2 eV. An insulator that is grown on a sheet may meet it quite differently, and its screening of the sheet's gap isn't included.", "A stack has a gap if r²SCAN gives it over 0.3 eV at its one k-point. The others are averaged in, and the mean is unsound if they are the majority.", "By our own rule, a cell is partly crystallised if its cations' strongest Bragg peak is over half a perfect crystal's. Glassy ones have 0.15 to 0.4 of it, and some lie between.", "The hybrid's gaps of these glasses can miss those of real films by about 2 eV either way. Silica's is 9.9 eV against a measured 8.9 (Afanas'ev and Stesmans, 2000).", "The quick quench leaves defects in some films, such as molecules of water, or silicon with under four anions."], "percent_of_stacks_with_a_gap": 100.0, "channel_gap_ev": 1.763, "values": {"electron_barrier_ev": -1.745, "hole_barrier_ev": 2.335, "insulator_gap_ev": 2.353, "density_g_cm3": 6.756, "optical_permittivity": 4.664}, "standard_errors_of_sampling": {"electron_barrier_ev": 0.055, "hole_barrier_ev": 0.053, "insulator_gap_ev": 0.05, "density_g_cm3": 0.048, "optical_permittivity": 0.049}, "standard_deviation_between_stacks_ev": 0.182, "with_the_glass_edges_from": {"r2scan": {"electron_barrier_ev": -2.144, "hole_barrier_ev": 1.487}, "hse06": {"electron_barrier_ev": -1.939, "hole_barrier_ev": 2.224}, "dielectric_dependent_pbe0_at_rest": {"electron_barrier_ev": -1.713, "hole_barrier_ev": 2.389}}, "partly_crystallised_but_counted_with_the_rest": {"stacks": "0 of 16", "cells_of_the_glass": "0 of 6"}, "estimate_for_four_sheets": {"how": "No such stack was calculated. Four free sheets' edges are placed by the potentials at their outermost sheet's atoms, in the monolayer's line-up. They are from a 6×6 k-mesh, which can widen the gap by about 0.1 eV.", "electron_barrier_ev": -1.629, "hole_barrier_ev": 2.392, "channel_gap_ev": 1.59}, "definitions": "The barrier for holes is the channel's valence edge less the insulator's, and that for electrons is the insulator's conduction edge less the channel's. By our own rule, the glass's valence edge passes over one filled level for every 20 anions, which in oxides usually puts it 0.2 to 0.7 eV under the highest, and with nitrogen can put it further. Its conduction edge passes over up to as many empty levels that are spread over fewer than ten atoms.", "run_times": ["r²SCAN and HSE06 on the channel in our DFT code, 2 runs (3 to 12 atoms): 24 to 45 s each on 16 vCPUs (AMD EPYC, Intel Xeon).", "melt, quench and vibrations of the glass with PET-MAD, 6 runs (115 atoms): 1,498 to 3,510 s each on 4 vCPUs (AMD EPYC, Intel Xeon).", "r²SCAN relaxation of the glass in our DFT code, 6 runs (115 atoms): 99 to 531 s each on 16 vCPUs (AMD EPYC, Intel Xeon).", "levels of the glass in our DFT code, once with HSE06 and twice with dielectric-dependent PBE0, 6 runs (115 atoms): 359 to 813 s each on 16 vCPUs (AMD EPYC, Intel Xeon).", "melt and quench of the film with PET-MAD, 16 runs (152 atoms): 2,346 to 2,869 s each on 4 vCPUs (AMD EPYC).", "relaxation of the sheet on the film with PET-MAD and D3, 16 runs (188 atoms): 472 to 1,259 s each on 4 vCPUs (AMD EPYC).", "r²SCAN+rVV10 relaxation of the stack in our DFT code, 16 runs (188 atoms): 84 to 374 s each on 16 vCPUs (AMD EPYC, Intel Xeon)."]}